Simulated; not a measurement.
{"property": "adsorption energy", "adsorbate": "EtSH", "adsorbate_name": "ethanethiol", "adsorbate_formula": "C2H6S", "surface": "bare α-Al₂O₃(1-102)", "series": ["Adsorption of EtSH on bare Al₂O₃, changing its form and face", "Adsorption of EtSH on α-Al₂O₃(1-102), changing how the surface is ended"], "definition": "The energy of the slab with one adsorbate, less those of the relaxed clean slab and the free adsorbate, so that a negative one means binding. It has no zero-point, thermal or spin–orbit term.", "method": "Plane-wave PAW DFT, with a dipole correction and Gaussian smearing of 0.01 eV, extrapolated to none. r²SCAN+rVV10 relaxed the slabs at a cutoff of 570 eV with the Γ point. rev-vdW-DF2, RPBE-D3, HSE06-D3 and ωB97M-V are self-consistent single points on those structures, at 510 eV (570 for ωB97M-V). D3 is the dftd3 library's, with zero damping for RPBE and Becke–Johnson damping for HSE06. The free adsorbate is in a box, at Γ, relaxed from a conformer that the learned potential OrbMol chose. The DFT code's cutoffs are the middle of a smooth edge, and its single points have its search for lower electronic states. The slab's runs have no spin, and that with the adsorbate was tested for a magnetic state.", "slab": "The slab was cut from the bulk crystal, with 3 layers of five planes, of which the lowest is held. Its back is bare and relaxed. Its cell has 90 O and 60 Al, and one adsorbate on one side, which is 0.82 per nm².", "search": "The learned potential PET-MAD with D3 proposed poses from 80 starts and 48 further moves, and a second search proposed other sites for a product. DFT took a few steps in 10 trials, and went on to relax 8. The search was for the whole molecule, and didn't look for its reactions, whose products may lie much lower. Starts were put in contact, so a barrier may lie between the gas and a structure here.", "known_errors": "Against 25 measured energies of small molecules on bare MgO, TiO₂ and ZnO, r²SCAN+rVV10 passed our check. It missed them by 0.12 eV on average (20% of their mean), always binding too strongly, and changes between like cases by 0.08 eV (23%). The other methods' errors in the energies were 9% in rev-vdW-DF2, 17% in RPBE-D3, 24% in HSE06-D3 and 19% in ωB97M-V. None of those adsorbates had S, so this case counts as unchecked. In 76 adsorptions of molecules on silicon and, less often, its oxide and nitride, mostly weak ones, the mean differences from our values corrected to CCSD(T) were 8% (0.05 eV) for r²SCAN+rVV10, 10% for rev-vdW-DF2, 12% for ωB97M-V, 15% for RPBE-D3 and 17% for HSE06-D3. In 70 random cases, two searches that were at least as thorough as this one differed by over 0.05 eV in five (by up to 1.2 eV, or about 50%), and in a sixth only one of them found a minimum with the molecule whole. So a lower structure is missed in a few per cent or more. In 25 cases, 1.3 to 2 times the area moved the energy by 0.02 eV on average (1%), and 0.19 at most. In 27 cases on nine crystalline faces, a slab half as thick again moved it by 0.01 eV on average (1%) and 0.08 at most, but on rutile TiO₂(110) the thickness moved it by up to 0.3 eV (12%).", "adsorption_energy_eV": {"r²SCAN+rVV10": -1.31, "rev-vdW-DF2": -1.17, "RPBE-D3": -1.18, "HSE06-D3": -1.41, "ωB97M-V": -1.26}, "agreement": "The 5 functionals agree on the sign. They span 0.24 eV, or 18% of r²SCAN+rVV10's value.", "lower_product_from_another_start": {"about": "So in r²SCAN+rVV10 the whole adsorbate is at best metastable. The barrier to this wasn't calculated and may be high, and other products may lie lower.", "binding": "It is split into C2H5S (bonded to the surface's Al) and H (bonded to the surface's O). Within the adsorbate 1 S–H bond opened.", "energy_from_the_same_zero_eV": {"r²SCAN+rVV10": -1.57, "rev-vdW-DF2": -1.39, "RPBE-D3": -1.44, "HSE06-D3": -1.69, "ωB97M-V": -1.55}}, "log10_of_the_desorption_rate_per_s": {"about": "Only an estimate, which takes the binding energy for the barrier. Its prefactor of 1e16 per second is assumed, and could be off by two or three powers of ten. Each 0.1 eV of error in the energy is about another, and r²SCAN+rVV10 mostly binds too strongly, so the true rate is probably higher, and may lie outside the range. A reaction may come first.", "150 °C": {"r²SCAN+rVV10": 0, "range_over_the_functionals": [-1, 2]}, "300 °C": {"r²SCAN+rVV10": 4, "range_over_the_functionals": [4, 6]}}, "in_r²SCAN+rVV10": {"geometry": {"about": "A bond here is a distance within 0.4 Å of the sum of two covalent radii, or 0.3 Å with H.", "binding": "Its S is bonded to 1 Al of the surface. It donates 1 hydrogen bond.", "bonds_to_the_surface": {"adsorbate S (which had bonds to 1 C and 1 H) to surface Al (which had bonds to 5 O)": {"ang": [2.44], "bond_index_ICOBI": [0.49]}}, "hydrogen_bonds_ang": [{"adsorbate S–H···O": 1.75}], "height_of_its_lowest_S_over_the_outermost_O_ang": 1.96, "its_most_changed_bonds_free_and_adsorbed_ang": {"S–H": [[1.343, 1.394]]}, "angles_free_and_adsorbed_deg": {"at its bonded S": [[96.6], [101.9]]}, "largest_move_in_the_slab_but_for_H_ang": {"Al": 0.18}, "shortest_distance_to_its_periodic_images_ang": 7.84}, "parts_of_the_energy_eV": {"straining_the_slab": 0.28, "straining_the_adsorbate": 0.1, "joining_the_two_in_those_shapes": -1.69}, "rVV10's_term_within_the_whole_eV": -0.34, "bader_charges_e": {"net_on_the_adsorbate's_atoms": -0.04, "at_its_closest_bonds_before_and_after": {"adsorbate S (which had bonds to 1 C and 1 H)": [0.0, -0.32], "surface Al (which had bonds to 5 O)": [2.58, 2.57]}}, "dipole_of_the_free_adsorbate_debye": 1.72, "shift_of_the_vacuum_level_on_adsorption_eV": -0.6, "structure": {"about": "In Å, from the slab's nearest atom, with z along the outward normal.", "cell_ang": [[10.798, 0.0, 0.0], [0.674, 11.272, 0.0], [0.0, 0.0, 30.0]], "adsorbate": ["C -2.96 -2.07 2.18", "C -2.94 -0.73 2.90", "S -2.24 0.65 1.94", "H -3.39 -2.84 2.82", "H -3.62 -1.97 1.30", "H -1.95 -2.39 1.92", "H -3.95 -0.41 3.14", "H -2.37 -0.79 3.83", "H -1.14 0.04 1.32"], "nearest_atoms_of_the_slab": ["O 0.00 0.00 0.00", "O -4.70 -0.40 0.00", "Al -2.22 -2.73 -0.41", "Al -3.31 0.77 -0.25", "O -0.48 -2.65 -0.02", "O -4.12 -2.94 -0.95", "O -2.44 -0.95 -0.95", "O -1.66 1.57 -0.95", "Al 0.23 1.79 -0.46", "O -2.44 -4.51 -0.02", "Al -0.99 -0.09 -1.72", "Al 0.87 -1.49 -0.46", "Al -4.22 -1.20 -1.70", "O -4.23 2.28 -0.03", "Al -5.75 -3.73 -0.45", "O -6.64 -2.25 -0.03", "Al -6.41 -0.48 -0.44", "O 1.94 1.87 -0.03"]}}, "orbital_levels_from_the_vacuum_eV": {"about": "A thin slab's edges differ from a thick crystal's, and may be those of either face. An empty level within 1.2 eV of the vacuum is left out.", "r²SCAN+rVV10": {"clean_slab_over_the_whole_zone": {"highest_filled": -6.55, "lowest_empty": -1.76}, "free_adsorbate": {"highest_filled": -5.78}, "with_the_adsorbate_on_the_mesh": {"highest_filled": -5.97, "shares_of_those_on_the_adsorbate": [0.0]}}, "HSE06": {"clean_slab_over_the_whole_zone": {"highest_filled": -7.35, "lowest_empty": -1.57}, "free_adsorbate": {"highest_filled": -6.4}, "with_the_adsorbate_on_the_mesh": {"highest_filled": -6.77, "shares_of_those_on_the_adsorbate": [0.0]}}}, "runs_below": "They are those on the slab with its adsorbate, and any that ran out of memory. The references' had like inputs, and are left out with their warnings. The first steps were stopped after six on purpose, which the DFT code can call a failure.", "run_times": ["search for poses with the learned potential PET-MAD-S 1.6.0 and D3 (159 atoms): 1,168 s on 16 vCPUs (Intel Xeon).", "r²SCAN+rVV10 first steps from several poses in the DFT code, 4 runs (159 atoms): 94 to 978 s each on 8 vCPUs (AMD EPYC, Intel Xeon).", "r²SCAN+rVV10 relaxation, 5 runs (159 atoms): 28 to 543 s each on 8 vCPUs (AMD EPYC, Intel Xeon).", "relaxations with a learned potential, and not DFT (159 atoms): 60 s on one shared H100.", "r²SCAN+rVV10 single point, 3 runs (159 atoms): 143 to 200 s each on 8 vCPUs (AMD EPYC, Intel Xeon).", "rev-vdW-DF2 and RPBE single points, 2 runs (159 atoms): 42 to 90 s each on 8 vCPUs (AMD EPYC, Intel Xeon).", "HSE06 single point, 2 runs (159 atoms): 565 to 744 s each on 8 vCPUs (Intel Xeon).", "ωB97M-V single point, 2 runs (159 atoms): 794 to 2,541 s each on 8 vCPUs (AMD EPYC, Intel Xeon)."]}